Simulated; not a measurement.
{"formula": "Y3Rh4Ge13", "space_group": "Pm-3n", "property": "orbital make-up of the electronic states", "method": {"name": "r²SCAN, with Löwdin's projections of the states", "program": "our DFT code", "known_error": "In our tests on 61 crystals, our DFT code and VASP agreed within 0.05 eV on a centre and 1 point on a share nine times in ten, but another choice of orbitals often changes a share by 10 to 60% of itself, and typically moves a centre by 0.1 eV, or by 0.3 for an early metal's d and 0.7 for a metal's p."}, "notes": ["Our DFT code projects the states on free atoms' orbitals, made orthogonal by Löwdin's method, and our own script averages over energy, so counts and shares are approximate.", "A shell's centre is the mean energy of the middle 80% of its filled states, over all its element's atoms, and its marks are the means around their 10% and 90% points. Its count includes its share of the bonds, so a formally empty shell has one too.", "Energies are from the Fermi level, and states are counted down to −12 eV, or −17 for Y 4d, Ge 4s and Ge 4p. A shell may have gaps between its marks, so its centre is a mean and needn't be a level. Weight in a distant band can pull a mark far out, and the centre too.", "Densities of states are of both spins, and are converged to about 5%, except beside narrow peaks and in dips. Those at the Fermi level are averaged over about 0.1 eV, so beside a steep edge they take in its tail.", "The rest of the states lies in shells that aren't named, such as most elements' outer s, or in no orbital, as between the atoms. Most metals' empty p shells aren't projected on, so their neighbours' counts and shares take in part of that weight.", "The d shell of Y is wide enough to take in part of the neighbours' states, so its weight in the filled states and at the Fermi level can be too high."], "values": {"filled_shells": {"Y 4d": {"electrons_per_atom": 2.1, "centre_eV": -3.49, "lower_mark_eV": -9.1, "upper_mark_eV": -0.7}, "Rh 4d": {"electrons_per_atom": 8.3, "centre_eV": -3.52, "lower_mark_eV": -5.6, "upper_mark_eV": -1.7}, "Ge 4s": {"electrons_per_atom": 1.5, "centre_eV": -8.55, "lower_mark_eV": -11.3, "upper_mark_eV": -3.0}, "Ge 4p": {"electrons_per_atom": 2.6, "centre_eV": -3.56, "lower_mark_eV": -8.3, "upper_mark_eV": -0.8}}, "states_at_the_fermi_level_per_eV_per_atom": 0.27, "mean_states_per_eV_per_atom_in_ranges_from_the_fermi_level": {"−1.5 to 0 eV": 0.39, "−0.3 to 0 eV": 0.34, "0 to 0.3 eV": 0.24, "0 to 1.5 eV": 0.37}, "shares_at_the_fermi_level_percent": {"Ge 4p": 56, "Y 4d": 15, "Rh 4d": 14, "Ge 4s": 9, "the rest": 6}, "states_at_the_fermi_level_per_eV_per_atom_of_its_element": {"Y 4d": 0.27, "Rh 4d": 0.19, "Ge 4s": 0.039, "Ge 4p": 0.24}}, "structure": {"cell": {"a": 8.965}, "sites": [["Y", "6c", 0.25, 0, 0.5], ["Rh", "8e", 0.25, 0.25, 0.25], ["Ge", "2a", 0, 0, 0], ["Ge", "24k", 0, 0.1464, 0.3076]], "relaxed_in": "r²SCAN", "starting_structure": "a calculated one from the Materials Project"}, "ground_state": {"method": "r²SCAN", "program": "our DFT code", "energy_above_hull_meV_per_atom": 75, "magnetic_order": "none"}, "notes_on_the_results": {"notes": ["Within 1.5 eV of the Fermi level the density of states, per eV and atom and averaged over about 0.1 eV, is highest (0.72) at the upper end of that range. Within 1.5 eV of the Fermi level it is lowest (0.21) at +0.55 eV."]}, "run_times": {"this_property": ["Our DFT code, r²SCAN single point with density of states (40 atoms, 4×4×4 k-mesh, 8×8×8 k-mesh for the density of states): 84 s on 16 vCPUs (AMD EPYC)."]}}